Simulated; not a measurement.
{"formula": "CuAuF4", "space_group": "I4/mcm", "property": "electric field gradients and quadrupole couplings", "method": {"name": "r²SCAN", "program": "dft", "known_error": "These runs use the DFT code's usual PAW data, as the ground state did."}, "notes": ["The gradients are for atoms at rest. Vzz is the tensor's principal value of largest size. A coupling is the size of eQVzz/h, for the isotope's tabulated quadrupole moment Q (Stone, IAEA, INDC(NDS)-0833, 2021).", "Spin–orbit coupling is left out, which can move the gradients at and beside Au. In our tests it moved some heavy elements' by next to nothing, and Bi's in Bi₂Se₃ by over half.", "The gradients are those of the magnetic state, whose order, uneven filling of the orbitals or slight distortion can give a site a gradient or an asymmetry that the structure's symmetry forbids. Where it makes a site's atoms differ, the largest is given. An NQR line leaves out the hyperfine field of that order, which would split it.", "The remaining notes are on the crystal's structure and ground state.", "Without a U, r²SCAN can turn an insulating oxide or halide with moments into a metal.", "r²SCAN can give a metal moments that are too large, or that the real one lacks, and can choose the wrong order."], "caution": "Some of these results are doubtful; see the notes after them.", "values": {"sites": {"Cu": {"Vzz_1e21_V_per_m2": -11.2, "asymmetry": 0.0, "isotope": "63Cu", "quadrupole_coupling_size_MHz": 59.8, "highest_NQR_line_MHz": 29.9}, "Au": {"Vzz_1e21_V_per_m2": -16.6, "asymmetry": 0.45, "Vzz_axis": "at right angles to c", "isotope": "197Au", "quadrupole_coupling_size_MHz": 220, "highest_NQR_line_MHz": 114}, "F": {"Vzz_1e21_V_per_m2": 16.5, "asymmetry": 0.44}}}, "structure": {"cell": {"a": 5.292, "c": 10.538}, "sites": [["Cu", "4a", 0, 0, 0.25], ["Au", "4d", 0, 0.5, 0], ["F", "16l", 0.1834, 0.6834, 0.1409]], "relaxed_in": "r²SCAN", "starting_structure": "a calculated one from the Open Quantum Materials Database"}, "ground_state": {"method": "r²SCAN", "program": "dft", "energy_above_hull_meV_per_atom": 194, "magnetic_order": "ferrimagnetic"}, "notes_on_the_results": {"notes": ["By Löwdin's projections in the DFT code, Au's d orbitals hold 9.06 electrons, and dxy + dx²−y² − (dxz + dyz)/2 − dz² is −0.73, with z along the axis of Vzz. These counts move charge from anions to cations, so they compare only between sites with like neighbours, and to about 0.03 electron. A positive imbalance makes Vzz more positive, but uneven p orbitals, which aren't counted, often outweigh it.", "The gradient at Au is less sure than the known error says. Those of linear gold(I) were 11 to 38% too small, and those of square-planar gold(III) up to 1.9 mm/s off, most of all where the measured one is near zero.", "At Cu and F, a coarser mesh of k-points may change the gradient by up to a quarter, or by 0.04 × 10²¹ V/m² where it is small."]}, "run_times": {"this_property": ["r²SCAN single point with electric field gradients (12 atoms, 1,600 k-points, spin-polarised): 4.0 min on 4 vCPUs (Intel Xeon).", "r²SCAN single point with electric field gradients on a coarser k-mesh as a check (12 atoms, 600 k-points, spin-polarised): 91 s on 4 vCPUs (Intel Xeon).", "r²SCAN single point (12 atoms, 600 k-points, spin-polarised): 25 s on 16 vCPUs (AMD EPYC).", "Together these used 29 vCPU-minutes."]}}